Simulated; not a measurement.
{"property": "binding energies and charge levels of a defect pair", "host": "monoclinic ZrO₂", "formula": "ZrO2", "space_group": "P2_1/c", "defect": "Al on a site of Zr next to Ca on a site of Zr", "symbol": "Al_Zr–Ca_Zr", "method": "The defects' values and the gaps are calculated by DFT, and not measured. The main ones are the hybrid HSE06's, with PBE0's and r²SCAN's beside them where those were obtained. The program is the DFT code, a plane-wave PAW code, at 420 eV, with one mean-value k-point in each supercell. In every functional the cell is held at r²SCAN's lattice, and the host's sites and the distances between them are r²SCAN's. At each charge r²SCAN relaxed many starts in the small cell (sites, bonds made or broken, spins and random moves), and the best of those in the main cell. HSE06 then relaxed the best few at the charges that might be stable, with further starts where a carrier might settle on one atom. PBE0, whose gap is wider, relaxed HSE06's lowest states again. Charged cells have Kumagai and Oba's correction (Phys. Rev. B 89, 195205), by our own code, with the static permittivity. Band edges are the perfect crystal's in the same functional, a hybrid's from a coarse mesh plus r²SCAN's change to a fine one, and they aren't shifted to the measured gap. As a check of the size, r²SCAN's lowest structures were relaxed again in the large cell. There is no spin–orbit coupling, dispersion term or vibrational energy. Each run's spin is collinear and fixed. Open shells with no net spin were tried only on dangling bonds in a covalent crystal, or where some moments had turned over by themselves. Holes on separate anions were mostly tried only with parallel spins, so their net spin is undecided.", "known_error": "Against 60 measured levels of pairs, most of them in Si and none a deep one in an oxide, this method's HSE06 missed by 0.09 eV on average and by at most 0.42, so close levels or spins may be in the wrong order, and 14 of the 60 came out metastable or at or beyond a band's edge. Against 18 measured binding energies HSE06 missed by 0.21 eV on average and by at most 0.74, nearly always binding too strongly. Other functionals' values weren't checked against measurements. Levels in wide-gap oxides and nitrides are probably less sure, since they move with the share of exact exchange. The large cell moved about 95% of r²SCAN's levels and bindings by 0.09 eV or less, though it tends to move a layered host's further. Searching 61 defects again, with three times the random moves, found a lower state in HSE06 for 5 of them, by 0.2 to 0.5 eV, and at 7 of 183 stable charges.", "definitions": "The two parts are nearest neighbours of their kinds of site, and an interstitial lies beside its partner or on an atom beside it. A binding energy is the separate parts' energy less the pair's, so it's positive where they attract. At a fixed charge the parts share it in the cheapest way that their counted states allow, which may leave a hole (h⁺) or an electron (e⁻) to the crystal. At a given Fermi level each has its own stable charge, and electrons come and go at that level. A neutral defect is the lowest of its neutral state and its charged ones with their carriers given to the crystal, at the band's edge or self-trapped. Each charge has the lowest sites, shape and spin that were found for it, so a level may join states on unlike sites. Levels are thermodynamic. Stable charges, structures and unlabelled values are HSE06's. A level at or just beyond an edge is of a localised state, and may lie inside the real gap, above all where HSE06's is too narrow. Another functional's values are for the same charges, from its own valence band, and may lie outside its own gap. They're left out where no such state was obtained in it, or its lowest isn't counted. A state isn't counted if a carrier has over 30% of its weight spread on the far half of the atoms, so shallow, hydrogen-like levels are missing, and such a donor or acceptor shows as charged across the gap. Nor is one in which the host breaks down at an extreme charge, by joining its anions with more holes than the parts bring or by further atoms leaving their sites, though most that have a milder charge's shape do count, as do most pairs with v_O at +2. Such states weren't searched in full. A state's energy is its cell's less the perfect cell's, with its electrons exchanged at the valence band's top and no reservoir for its atoms. Its nearest atoms are in Å from its middle. An atom's moment is the spin in its share of the cell, which can be a neighbour's dangling bond's. A small v is a vacancy.", "notes_with_values_in_HSE06_unless_they_name_another_method": ["Some of these results are doubtful; see the notes after them."], "band_gap_eV": {"HSE06": 5.21, "PBE0": 5.97, "r2SCAN": 4.16}, "binding_energies": {"at_fixed_charge": [{"reaction": "Al_Zr(+1) + Ca_Zr(0) → Al_Zr–Ca_Zr(+1)", "doubt": "Undecided, since in HSE06 it would move by -0.8 eV with the rearranged states that aren't counted.", "binding_eV": {"HSE06": 1.32, "r2SCAN": 0.77}}, {"reaction": "Al_Zr(0) + Ca_Zr(0) → Al_Zr–Ca_Zr(0)", "binding_eV": {"HSE06": 1.26, "PBE0": 1.24, "r2SCAN": 1.08, "r2SCAN_in_the_large_cell": 1.08}}, {"reaction": "Al_Zr(-1) + Ca_Zr(0) → Al_Zr–Ca_Zr(-1)", "binding_eV": {"HSE06": 1.31, "PBE0": 1.31, "r2SCAN": 1.23, "r2SCAN_in_the_large_cell": 1.2}}, {"reaction": "Al_Zr(-1) + Ca_Zr(-2) → Al_Zr–Ca_Zr(-3)", "binding_eV": {"HSE06": 0.02, "PBE0": 0.02, "r2SCAN": 0.0, "r2SCAN_in_the_large_cell": -0.05}}], "by_fermi_level_in_HSE06": [{"fermi_level": "the host's own trapped hole's", "reaction": "Al_Zr(+1) + Ca_Zr(0) → Al_Zr–Ca_Zr(+1)", "doubt": "Undecided, since in HSE06 it would move by -2.9 eV with the rearranged states that aren't counted.", "binding_eV": {"HSE06": 1.32}}, {"fermi_level": "mid-gap", "reaction": "Al_Zr(-1) + Ca_Zr(-2) → Al_Zr–Ca_Zr(-3)", "binding_eV": {"HSE06": 0.02}}, {"fermi_level": "the conduction band's bottom", "reaction": "Al_Zr(-1) + Ca_Zr(-2) → Al_Zr–Ca_Zr(-3)", "binding_eV": {"HSE06": 0.02}}], "between_neutral_defects_in_HSE06": {"binding_eV": {"HSE06": 1.26}, "with_their_carriers_in_the_crystal": []}, "further_apart_in_r2SCAN": {"charge": -3, "about": "Some pairings beyond nearest neighbours, on the nearest pair's kinds of site, each relaxed once at its spin, with no search. A negative energy means that it's bound more strongly.", "pairings": [{"sites_apart_Å": 4.56, "energy_above_the_nearest_pair_eV": {"r2SCAN": 0.24}}]}}, "stable_charges_in_HSE06": [1, 0, -1, -3], "charge_transition_levels": [{"transition": "(+1/0)", "above_valence_band_eV": {"HSE06": 0.6, "r2SCAN": -0.31}, "below_conduction_band_in_HSE06_eV": 4.6}, {"transition": "(0/-1)", "above_valence_band_eV": {"HSE06": 0.85, "PBE0": 1.23, "r2SCAN": 0.1, "r2SCAN_in_the_large_cell": 0.14}, "below_conduction_band_in_HSE06_eV": 4.36}, {"transition": "(-1/-3)", "above_valence_band_eV": {"HSE06": 1.9, "PBE0": 2.29, "r2SCAN": 1.11, "r2SCAN_in_the_large_cell": 1.13}, "below_conduction_band_in_HSE06_eV": 3.3}], "levels_of_metastable_charges_between": [{"transition": "(-1/-2)", "above_valence_band_eV": {"HSE06": 2.1, "r2SCAN": 1.15}, "below_conduction_band_in_HSE06_eV": 3.11}, {"transition": "(-2/-3)", "above_valence_band_eV": {"HSE06": 1.7, "r2SCAN": 1.07}, "below_conduction_band_in_HSE06_eV": 3.5}], "parts_alone": {"Al_Zr": {"stable_charges_in_HSE06": [1, 0, -1], "charge_transition_levels": [{"transition": "(+1/0)", "above_valence_band_eV": {"HSE06": 0.54, "PBE0": 0.92, "r2SCAN": 0.0, "r2SCAN_in_the_large_cell": -0.01}, "below_conduction_band_in_HSE06_eV": 4.67}, {"transition": "(0/-1)", "above_valence_band_eV": {"HSE06": 0.91, "PBE0": 1.3, "r2SCAN": 0.26, "r2SCAN_in_the_large_cell": 0.25}, "below_conduction_band_in_HSE06_eV": 4.3}]}, "Ca_Zr": {"stable_charges_in_HSE06": [0, -2], "charge_transition_levels": [{"transition": "(0/-2)", "above_valence_band_eV": {"HSE06": 1.26, "PBE0": 1.64, "r2SCAN": 0.49, "r2SCAN_in_the_large_cell": 0.5}, "below_conduction_band_in_HSE06_eV": 3.95}], "levels_of_metastable_charges_between": [{"transition": "(0/-1)", "above_valence_band_eV": {"HSE06": 1.67, "PBE0": 2.05, "r2SCAN": 0.75, "r2SCAN_in_the_large_cell": 0.77}, "below_conduction_band_in_HSE06_eV": 3.54}, {"transition": "(-1/-2)", "above_valence_band_eV": {"HSE06": 0.85, "PBE0": 1.23, "r2SCAN": 0.23, "r2SCAN_in_the_large_cell": 0.24}, "below_conduction_band_in_HSE06_eV": 4.36}]}}, "states": [{"method": "HSE06", "charge": 1, "stable_for_fermi_levels_eV": [0.0, 0.6], "net_spin_μB": 2, "structure": "One O lies between the sites, with 1 O at 1.30 Å, 1 Al at 1.94 Å and 1 Zr at 2.33 Å. One Al lies 0.63 Å from a 7-fold site of Zr, with 5 O at 1.83 to 1.94 Å. One Ca lies on a 7-fold site of Zr, with 6 O at 2.25 to 2.34 Å. A 3-fold site of O is empty, 1.33 Å from the O, 2.60 Å from the Al and 2.17 Å from the Ca. Its largest moments, in μB, are 0.58 on O, 0.51 on O, 0.40 on O and 0.39 on O.", "energy_eV": {"HSE06": 6026.844}, "of_which_Kumagai_Oba_correction_eV": -0.119, "nearest_atoms": ["O -0.39 -0.67 0.85", "Al -1.64 -1.28 -0.51", "Ca 1.62 1.79 -0.54", "O -0.41 -1.49 1.87", "O -2.02 0.28 -1.39", "O -2.54 -2.14 -1.85", "O -0.22 -2.38 -0.85", "O -2.69 -2.06 0.79", "O 0.74 0.88 -2.40", "O 2.36 3.28 0.98", "O 2.78 3.32 -1.79", "Zr 1.42 -0.43 2.30", "O 3.25 0.49 -1.59", "O 2.70 0.62 1.17", "O -0.54 2.67 -0.78", "O -2.53 0.75 1.24", "O 0.04 1.00 2.82", "O 2.21 -2.00 0.90", "O -2.38 3.13 -1.73"]}, {"method": "HSE06", "charge": 0, "stable_for_fermi_levels_eV": [0.6, 0.85], "net_spin_μB": 1, "structure": "One O lies between the sites, with 1 O at 1.30 Å, 1 Al at 1.94 Å and 1 Zr at 2.33 Å. One Al lies 0.61 Å from a 7-fold site of Zr, with 5 O at 1.83 to 1.94 Å. One Ca lies on a 7-fold site of Zr, with 6 O at 2.19 to 2.34 Å. A 3-fold site of O is empty, 1.32 Å from the O, 2.59 Å from the Al and 2.18 Å from the Ca. Its largest moments, in μB, are 0.51 on O and 0.40 on O.", "energy_eV": {"HSE06": 6027.447}, "of_which_Kumagai_Oba_correction_eV": 0, "nearest_atoms": ["O -0.39 -0.67 0.85", "Al -1.65 -1.26 -0.50", "Ca 1.64 1.79 -0.54", "O -0.42 -1.50 1.87", "O -2.55 -2.12 -1.84", "O -0.23 -2.38 -0.85", "O -2.03 0.31 -1.38", "O -2.70 -2.05 0.79", "O -0.32 2.72 -0.80", "O 2.38 3.28 0.99", "O 0.73 0.86 -2.41", "O 2.80 3.32 -1.80", "Zr 1.42 -0.44 2.30", "O 2.71 0.60 1.18", "O 3.27 0.48 -1.60", "O 0.03 0.99 2.82", "O -2.55 0.75 1.23", "O 2.20 -2.01 0.90"], "next_state_found": {"method": "HSE06", "higher_by_eV": {"HSE06": 0.15}, "net_spin_μB": 1, "structure": "One Ca lies on a 7-fold site of Zr, with 6 O at 2.21 to 2.37 Å. One Al lies 0.49 Å from a 7-fold site of Zr, with 5 O at 1.79 to 1.98 Å. One O lies between the sites, with 1 O at 1.45 Å, 1 Al at 1.90 Å and 2 Zr at 2.23 to 2.87 Å. A 3-fold site of O is empty, 2.07 Å from the Ca, 2.43 Å from the Al and 1.16 Å from the O. Its largest moments, in μB, are 0.83 on O."}}, {"method": "HSE06", "charge": -1, "stable_for_fermi_levels_eV": [0.85, 1.9], "net_spin_μB": 0, "structure": "One Ca lies on a 7-fold site of Zr, with 6 O at 2.20 to 2.38 Å. One Al lies 0.49 Å from a 7-fold site of Zr, with 5 O at 1.80 to 1.99 Å. One O lies between the sites, with 1 O at 1.45 Å, 1 Al at 1.90 Å and 2 Zr at 2.23 to 2.87 Å. A 3-fold site of O is empty, 2.05 Å from the Ca, 2.44 Å from the Al and 1.16 Å from the O.", "energy_eV": {"HSE06": 6028.298}, "of_which_Kumagai_Oba_correction_eV": 0.263, "nearest_atoms": ["Ca -1.86 1.37 -0.04", "Al 1.02 -1.60 -0.69", "O 0.95 -0.09 0.47", "O 2.18 -0.02 1.24", "O -0.63 -2.31 -0.72", "O 2.12 -2.73 -1.67", "O 0.35 -0.55 -2.15", "O 1.77 -2.59 0.87", "O -0.59 3.00 -0.81", "Zr 0.62 1.08 2.34", "O -2.58 -0.17 -1.51", "O -1.01 2.09 1.95", "O -3.49 2.61 1.06", "O -3.03 -0.23 1.24", "O -3.04 2.53 -1.74", "O 2.78 -0.05 -1.49", "O -0.56 -0.50 2.90", "O 1.74 2.56 0.97", "Zr 3.30 1.44 -0.10"], "next_state_found": {"method": "HSE06", "higher_by_eV": {"HSE06": 0.35}, "net_spin_μB": 0, "structure": "One O lies between the sites, with 1 O at 1.44 Å, 1 Al at 1.85 Å and 1 Zr at 2.19 Å. One Al lies 0.51 Å from a 7-fold site of Zr, with 5 O at 1.85 to 1.89 Å. One Ca lies on a 7-fold site of Zr, with 6 O at 2.19 to 2.34 Å. A 3-fold site of O is empty, 1.22 Å from the O, 2.47 Å from the Al and 2.15 Å from the Ca."}}, {"method": "HSE06", "charge": -2, "stable_for_fermi_levels_eV": null, "net_spin_μB": 1, "structure": "One Ca lies on a 7-fold site of Zr, with 7 O at 2.20 to 2.61 Å. One Al lies 0.36 Å from a 7-fold site of Zr, with 6 O at 1.86 to 2.17 Å. Those two atoms are 3.97 Å apart. Its largest moments, in μB, are 0.61 on O and 0.38 on O.", "energy_eV": {"HSE06": 6030.399}, "of_which_Kumagai_Oba_correction_eV": 0.694}, {"method": "HSE06", "charge": -3, "stable_for_fermi_levels_eV": [1.9, 5.21], "net_spin_μB": 0, "structure": "One Ca lies on a 7-fold site of Zr, with 7 O at 2.22 to 2.50 Å. One Al lies on a 7-fold site of Zr, with 6 O at 1.84 to 2.12 Å. Those two atoms are 3.77 Å apart.", "energy_eV": {"HSE06": 6032.104}, "of_which_Kumagai_Oba_correction_eV": 1.274, "nearest_atoms": ["Ca -1.34 -1.30 0.29", "Al 1.34 1.30 -0.29", "O 0.61 -0.08 0.68", "O -0.23 2.32 -0.45", "O 0.68 0.54 -1.97", "O 2.14 2.45 1.21", "O 2.49 2.72 -1.33", "O 2.96 0.13 -1.00", "O -0.22 -3.06 -0.47", "O -2.23 0.16 -1.20", "O -0.60 -2.14 2.29", "O -2.66 0.22 1.58", "O -3.11 -2.60 1.38", "O -2.66 -2.55 -1.42", "O 2.90 -0.11 1.80"], "next_state_found": {"method": "HSE06", "higher_by_eV": {"HSE06": 0.12}, "net_spin_μB": 0, "structure": "One Al lies on a 7-fold site of Zr, with 6 O at 1.87 to 2.22 Å. One Ca lies on a 7-fold site of Zr, with 7 O at 2.20 to 2.58 Å. Those two atoms are 4.04 Å apart."}}], "search": {"charges_tried": [-5, -4, -3, -2, -1, 0, 1], "r2SCAN_relaxations_in_the_small_cell": 466, "r2SCAN_relaxations_in_the_main_cell": 34, "HSE06_relaxations": 35}, "host_crystal": {"lattice": "relaxed in r²SCAN", "primitive_cell_Å": ["5.1540 0.0000 -0.0098", "0.0000 5.2256 0.0000", "-0.8618 0.0000 5.2606"], "atoms_Å": ["Zr 0.9036 0.2201 1.5249", "Zr 3.3885 5.0055 3.7259", "Zr 3.8195 2.8328 1.0956", "Zr 0.4727 2.3927 4.1552", "O -0.1904 3.8812 2.7459", "O 4.4826 1.3444 2.5049", "O 4.0516 1.2684 5.1352", "O 0.2405 3.9572 0.1156", "O 1.6574 0.8734 3.4432", "O 2.6348 4.3522 1.8076", "O 2.2039 3.4861 4.4379", "O 2.0883 1.7394 0.8129"], "static_permittivity_in_r2SCAN_xx_yy_zz": [22.5, 21.0, 16.8], "supercells": {"small": {"atoms": 72, "nearest_image_Å": 9.6}, "main": {"atoms": 144, "nearest_image_Å": 12.5, "matrix": [[-1, -2, -1], [1, -2, 1], [-2, 1, 1]], "k_point": [0.23, -0.23, 0.208]}, "large": {"atoms": 288, "nearest_image_Å": 16}}}, "notes_on_the_results": {"notes_with_values_in_HSE06_unless_they_name_another_method": ["Al_Zr–Ca_Zr(+1) has more of the host's atoms off their sites than at -3, so its further carriers may be held by the rearranged host as much as by the defect.", "Al_Zr–Ca_Zr(+1) wasn't searched in full, and its shape wasn't carried to further charges.", "Al_Zr–Ca_Zr(0) has more of the host's atoms off their sites than at -3, so its further carriers may be held by the rearranged host as much as by the defect.", "Al_Zr–Ca_Zr(-1) has more of the host's atoms off their sites than at -3, so its further carriers may be held by the rearranged host as much as by the defect.", "Al_Zr(+1) has a state in which atoms of the host have joined or left their sites to take the further holes, which isn't counted. It would lie under the less positive charges for a Fermi level below 1.12 eV. The state that is given lies 0.79 eV above it.", "Al_Zr(+2) has a state in which atoms of the host have joined or left their sites to take the further holes, which isn't counted. It would lie under the less positive charges for a Fermi level below 1.07 eV.", "Ca_Zr(0) has more of the host's atoms off their sites than at -2, so its further carriers may be held by the rearranged host as much as by the defect.", "Ca_Zr(+1) has a state in which atoms of the host have joined or left their sites to take the further holes, which isn't counted. It would lie under the less positive charges for a Fermi level below 0.85 eV.", "Ca_Zr(+2) has a state in which atoms of the host have joined or left their sites to take the further holes, which isn't counted. It would lie under the less positive charges for a Fermi level below 0.83 eV.", "In HSE06 the host traps a hole by itself, 0.17 eV from the band's edge, so a further one that a defect holds no more than 0.05 eV deeper isn't counted."]}, "run_times": ["search of many r²SCAN relaxations, four at a time, in the small cell, 10 runs (72 atoms): 751 to 2,247 s each on 16 vCPUs (AMD EPYC).", "r²SCAN relaxation, in the main cell, 36 runs: 39 to 263 s each on 8 vCPUs (AMD EPYC, Intel Xeon).", "HSE06 band edges, in the primitive cell (12 atoms): 15 s on 32 vCPUs (AMD EPYC).", "r²SCAN band edges, in the primitive cell, 2 runs (12 atoms): 4 to 33 s each on 32 vCPUs (AMD EPYC).", "HSE06 relaxation, in the main cell, 36 runs: 6 to 26 s each on one H100.", "r²SCAN relaxation, in the large cell, 4 runs: 4 to 11 s each on one H100.", "PBE0 relaxation, in the main cell, 4 runs: 6 to 13 s each on one H100.", "PBE0 band edges, in the primitive cell (12 atoms): 13 s on 32 vCPUs (AMD EPYC)."]}